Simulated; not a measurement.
{"formula": "Y8RhPd2", "space_group": "C2/m", "property": "plasma frequency and Fermi velocity", "method": {"name": "r²SCAN", "program": "The DFT code and BoltzTraP2 26.3.1", "known_error": "In our tests on 28 metals, its plasma frequencies missed the measured ones by 13% in the median and were mostly too high, most of all in the magnets Fe and FeSn, at 1.7 and 2.6 times the measured."}, "notes": ["BoltzTraP2 interpolated the bands from 1662 irreducible k-points. The sums over the Fermi surface are at 300 K, without spin–orbit coupling. The plasma frequency is Drude's, unscreened. All electrons are taken to have one mean free path λ, which isn't calculated. Correlations that make electrons heavier are left out.", "These are the figures of the magnetic order that is given, and can change much with that order."], "caution": "The crystal's structure or ground state is in some doubt; see the notes after the results.", "structure": {"cell": {"a": 17.342, "b": 5.129, "c": 6.74, "beta": 105.8}, "sites": [["Y", "4i", 0.0897, 0, 0.4395], ["Y", "4i", 0.165, 0, 0.9741], ["Y", "4i", 0.2976, 0, 0.681], ["Y", "4i", 0.4663, 0, 0.2088], ["Rh", "2a", 0, 0, 0], ["Pd", "4i", 0.3115, 0, 0.2782]], "relaxed_in": "r²SCAN", "starting_structure": "a calculated one from the Alexandria database"}, "values": {"plasma_frequency_eV": 2.3, "rms_fermi_velocity_1e5_m_per_s": 2.44, "resistivity_times_mean_free_path_1e-16_ohm_m2": 23.9, "lowest_plasma_frequency_eV": 1.8, "highest_plasma_frequency_eV": 2.76, "resistivity_times_mean_free_path_along_best_axis_1e-16_ohm_m2": 16.7, "resistivity_times_mean_free_path_along_worst_axis_1e-16_ohm_m2": 37.7, "spin_polarisation_of_current_percent": 10}, "ground_state": {"method": "r²SCAN", "program": "dft", "energy_above_hull_meV_per_atom": 59, "magnetic_order": "ferromagnetic"}, "notes_on_the_results": {"notes": ["The plasma frequency is 2.76 eV along b, 2.23 at 15° from the normal to the bc plane and 1.80 at 15° from c, with a root mean square of 2.30.", "The resistivity times λ is 16.7 × 10⁻¹⁶ Ω m² along b, 25.6 at 18° from the normal to the bc plane and 37.7 at 18° from c, with a harmonic mean of 23.9.", "The mean plasma frequency is 1.70 eV for the majority spin and 1.54 eV for the minority spin, which add in squares. In these sums the two spins have 0.45 and 0.45 states per eV and atom, with root-mean-square velocities of 2.56 and 2.31 × 10⁵ m/s. With one relaxation time, the current's spin polarisation is 10%, in favour of the majority spin.", "The remaining notes are on the crystal's structure and ground state.", "DFT often gives a metal weak moments that the real one lacks, so this one's may not be real."]}, "run_times": {"this_property": ["r²SCAN single point with band energies, 9 runs (11 atoms, 360 k-points, spin-polarised): from 46 s (bands at 213 k-points) to 79 s (bands at 558 k-points) on 16 vCPUs (AMD EPYC), summing to 8.9 min.", "BoltzTraP2, band interpolation and Boltzmann transport, 4 runs (11 atoms): from 4 s (15 bands, 80 irreducible k-points) to 14 s (16 bands, 1,662 irreducible k-points) on 4 vCPUs (Intel Xeon), summing to 28 s.", "Together these used 2.4 vCPU-hours."]}}